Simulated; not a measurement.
{"series": "Fluorite oxides with 2 La on cation sites and 1 W on cation sites, in a cell of 32 formula units, stress-free", "what_changes": "the host", "about": "These values are gathered from the members' own records, and the series may have further members that aren't given here. A pair of members is compared in the methods that have both. The methods disagree on it if two put it in opposite orders, each by more than any stated margin, and it's otherwise too close to tell if one is within that margin. Signs are counted likewise. A percentage is null where the mean size is within the margin. Agreement between methods doesn't show that they're right.", "quantities": [{"quantity": "the monoclinic (P2₁/c) phase's energy over the polar phase's, in meV per formula unit", "methods_and_checks": ["DFT, from structures that the learned potential PET-MAD proposed. Each semilocal functional has its own relaxations, and any other method is a single point on those of r²SCAN+rVV10. The nearest checks against measurements follow, for r²SCAN+rVV10. The tetragonal phase's energy over the monoclinic's at 0 K, against the heats of that change in hot HfO2 and ZrO2: 28% too high on 2 values (mark 30%); the change is 98% off. This missed our marks. Whether the dopants with which one lab found a high remanent polarisation (Y, La, Sr, Ba, Nd, Sm and Er) favour polar over monoclinic HfO2, at 6.25%, more than those with a low one (Al, Ga, In, Mg, Co and Ni): 42 of 42 pairs go the right way. This met our marks. The order within either group wasn't tested. Which way HfO2's phases move with more Y, Sr, Ba, Mg or Ce, against experiment: 5 of 6 go the right way. This met our marks. The wrong one is Mg's."], "members": [{"member": "Hf0.5Zr0.5O2", "r²SCAN+rVV10": -17.4, "r²SCAN": -33.8, "PBEsol": -35.0, "LDA": -22.2, "HSE06": -43.0}, {"member": "HfO2", "r²SCAN+rVV10": -21.9, "r²SCAN": -38.8, "PBEsol": -38.8, "LDA": -26.7, "HSE06": -46.8}, {"member": "ZrO2", "r²SCAN+rVV10": -14.1, "r²SCAN": -28.5, "PBEsol": -32.2, "LDA": -18.9, "HSE06": -39.0}], "agreement": {"margin": 2.0, "all methods": {"on_each_member's_sign": {"agree": 3, "disagree": 0}, "on_each_pair's_order": {"agree": 3, "disagree": 0}}, "r²SCAN against r²SCAN+rVV10": {"on_each_member's_sign": {"agree": 3, "disagree": 0}, "on_each_pair's_order": {"agree": 3, "disagree": 0}, "mean_difference": -15.9, "mean_absolute_difference_as_percent_of_the_mean_size": 89.3, "mean_absolute_difference_in_changes_between_members_as_percent_of_their_mean_size": 32.1}, "PBEsol against r²SCAN+rVV10": {"on_each_member's_sign": {"agree": 3, "disagree": 0}, "on_each_pair's_order": {"agree": 3, "disagree": 0}, "mean_difference": -17.5, "mean_absolute_difference_as_percent_of_the_mean_size": 98.5, "mean_absolute_difference_in_changes_between_members_as_percent_of_their_mean_size": 15.4}, "LDA against r²SCAN+rVV10": {"on_each_member's_sign": {"agree": 3, "disagree": 0}, "on_each_pair's_order": {"agree": 3, "disagree": 0}, "mean_difference": -4.8, "mean_absolute_difference_as_percent_of_the_mean_size": 27.0, "mean_absolute_difference_in_changes_between_members_as_percent_of_their_mean_size": 0.0}, "HSE06 against r²SCAN+rVV10": {"on_each_member's_sign": {"agree": 3, "disagree": 0}, "on_each_pair's_order": {"agree": 3, "disagree": 0}, "mean_difference": -25.1, "mean_absolute_difference_as_percent_of_the_mean_size": 141.2, "mean_absolute_difference_in_changes_between_members_as_percent_of_their_mean_size": 9.0}}}, {"quantity": "the tetragonal (P4₂/nmc) phase's energy over the polar phase's, in meV per formula unit", "methods_and_checks": ["DFT, from structures that the learned potential PET-MAD proposed. Each semilocal functional has its own relaxations, and any other method is a single point on those of r²SCAN+rVV10. The nearest checks against measurements follow, for r²SCAN+rVV10. The tetragonal phase's energy over the monoclinic's at 0 K, against the heats of that change in hot HfO2 and ZrO2: 28% too high on 2 values (mark 30%); the change is 98% off. This missed our marks. Whether the dopants with which one lab found a high remanent polarisation (Y, La, Sr, Ba, Nd, Sm and Er) favour polar over monoclinic HfO2, at 6.25%, more than those with a low one (Al, Ga, In, Mg, Co and Ni): 42 of 42 pairs go the right way. This met our marks. The order within either group wasn't tested. Which way HfO2's phases move with more Y, Sr, Ba, Mg or Ce, against experiment: 5 of 6 go the right way. This met our marks. The wrong one is Mg's."], "members": [{"member": "Hf0.5Zr0.5O2", "r²SCAN+rVV10": 16.0, "r²SCAN": 18.2, "PBEsol": 14.4, "LDA": 0.1, "HSE06": 16.3}, {"member": "HfO2", "note": "Its own record lists a doubt. The cell that is listed as tetragonal is so only on average. It has distorted with the cell's own period, and only 59% of the Hf and Zr that could have eight bonds keep them. An undistorted tetragonal phase would lie higher.", "r²SCAN+rVV10": 38.0, "r²SCAN": 37.4, "PBEsol": 35.2, "LDA": 15.2, "HSE06": 32.5}, {"member": "ZrO2", "r²SCAN+rVV10": -9.3, "r²SCAN": -5.2, "PBEsol": -7.8, "LDA": -21.1, "HSE06": -5.0}], "agreement": {"margin": 2.0, "all methods": {"on_each_member's_sign": {"agree": 2, "disagree": 0, "too_close_to_tell": 1}, "on_each_pair's_order": {"agree": 3, "disagree": 0}}, "r²SCAN against r²SCAN+rVV10": {"on_each_member's_sign": {"agree": 3, "disagree": 0}, "on_each_pair's_order": {"agree": 3, "disagree": 0}, "mean_difference": 1.9, "mean_absolute_difference_as_percent_of_the_mean_size": 10.9, "mean_absolute_difference_in_changes_between_members_as_percent_of_their_mean_size": 9.9}, "PBEsol against r²SCAN+rVV10": {"on_each_member's_sign": {"agree": 3, "disagree": 0}, "on_each_pair's_order": {"agree": 3, "disagree": 0}, "mean_difference": -0.967, "mean_absolute_difference_as_percent_of_the_mean_size": 9.3, "mean_absolute_difference_in_changes_between_members_as_percent_of_their_mean_size": 9.1}, "LDA against r²SCAN+rVV10": {"on_each_member's_sign": {"agree": 2, "disagree": 0, "too_close_to_tell": 1}, "on_each_pair's_order": {"agree": 3, "disagree": 0}, "mean_difference": -16.8, "mean_absolute_difference_as_percent_of_the_mean_size": 79.8, "mean_absolute_difference_in_changes_between_members_as_percent_of_their_mean_size": 23.3}, "HSE06 against r²SCAN+rVV10": {"on_each_member's_sign": {"agree": 3, "disagree": 0}, "on_each_pair's_order": {"agree": 3, "disagree": 0}, "mean_difference": -0.3, "mean_absolute_difference_as_percent_of_the_mean_size": 16.0, "mean_absolute_difference_in_changes_between_members_as_percent_of_their_mean_size": 20.7}}}, {"quantity": "the polar phase's gap, in eV", "methods_and_checks": ["DFT, from structures that the learned potential PET-MAD proposed. Each semilocal functional has its own relaxations, and any other method is a single point on those of r²SCAN+rVV10. The gap counts a defect's level. The nearest checks against measurements follow. The HSE06 gap, against a film of Hf0.5Zr0.5O2: 6% too high on 1 value (mark 10%). This met our marks."], "members": [{"member": "Hf0.5Zr0.5O2", "r²SCAN+rVV10": 2.97, "r²SCAN": 3.02, "PBEsol": 2.61, "LDA": 2.56, "HSE06": 4.02}, {"member": "HfO2", "r²SCAN+rVV10": 2.9, "r²SCAN": 2.95, "PBEsol": 2.55, "LDA": 2.51, "HSE06": 3.96}, {"member": "ZrO2", "r²SCAN+rVV10": 3.0, "r²SCAN": 3.09, "PBEsol": 2.63, "LDA": 2.59, "HSE06": 4.05}], "agreement": {"margin": 0.03, "all methods": {"on_each_member's_sign": {"agree": 3, "disagree": 0}, "on_each_pair's_order": {"agree": 2, "disagree": 0, "too_close_to_tell": 1}}, "r²SCAN against r²SCAN+rVV10": {"on_each_member's_sign": {"agree": 3, "disagree": 0}, "on_each_pair's_order": {"agree": 2, "disagree": 0, "too_close_to_tell": 1}, "mean_difference": 0.0633, "mean_absolute_difference_as_percent_of_the_mean_size": 2.1, "mean_absolute_difference_in_changes_between_members_as_percent_of_their_mean_size": 40.0}, "PBEsol against r²SCAN+rVV10": {"on_each_member's_sign": {"agree": 3, "disagree": 0}, "on_each_pair's_order": {"agree": 2, "disagree": 0, "too_close_to_tell": 1}, "mean_difference": -0.36, "mean_absolute_difference_as_percent_of_the_mean_size": 12.2, "mean_absolute_difference_in_changes_between_members_as_percent_of_their_mean_size": 20.0}, "LDA against r²SCAN+rVV10": {"on_each_member's_sign": {"agree": 3, "disagree": 0}, "on_each_pair's_order": {"agree": 2, "disagree": 0, "too_close_to_tell": 1}, "mean_difference": -0.403, "mean_absolute_difference_as_percent_of_the_mean_size": 13.6, "mean_absolute_difference_in_changes_between_members_as_percent_of_their_mean_size": 20.0}, "HSE06 against r²SCAN+rVV10": {"on_each_member's_sign": {"agree": 3, "disagree": 0}, "on_each_pair's_order": {"agree": 2, "disagree": 0, "too_close_to_tell": 1}, "mean_difference": 1.05, "mean_absolute_difference_as_percent_of_the_mean_size": 35.6, "mean_absolute_difference_in_changes_between_members_as_percent_of_their_mean_size": 10.0}}}, {"quantity": "the barrier to uniform reversal by the tetragonal structure, in meV per formula unit", "methods_and_checks": ["DFT, from structures that the learned potential PET-MAD proposed. Each semilocal functional has its own relaxations, and any other method is a single point on those of r²SCAN+rVV10. A barrier is its top over the starting state, so it leaves out the larger climb from any lower structure on the way. Barriers have no measured values. The nearest checks against measurements follow, for r²SCAN+rVV10. The steepest slope of a uniform reversal's energy against its polarisation, on the route where it's least, against the coercive fields along c of (111) HfO2 films with Ce, Y or Zr: 7.7 times as large on 5 values (mark 50%). This missed our marks. Films switch by nuclei and moving walls."], "members": [{"member": "Hf0.5Zr0.5O2", "r²SCAN+rVV10": 36.1, "r²SCAN": 33.2, "PBEsol": 35.3, "LDA": 50.9, "HSE06": 31.9}, {"member": "HfO2", "r²SCAN+rVV10": 54.2, "r²SCAN": 52.9, "PBEsol": 49.8, "LDA": 50.0, "HSE06": 48.0}, {"member": "ZrO2", "r²SCAN+rVV10": 23.0, "r²SCAN": 21.5, "PBEsol": 23.3, "LDA": 23.5, "HSE06": 18.6}], "agreement": {"margin": 2.0, "all methods": {"on_each_member's_sign": {"agree": 3, "disagree": 0}, "on_each_pair's_order": {"agree": 2, "disagree": 0, "too_close_to_tell": 1}}, "r²SCAN against r²SCAN+rVV10": {"on_each_member's_sign": {"agree": 3, "disagree": 0}, "on_each_pair's_order": {"agree": 3, "disagree": 0}, "mean_difference": -1.9, "mean_absolute_difference_as_percent_of_the_mean_size": 5.0, "mean_absolute_difference_in_changes_between_members_as_percent_of_their_mean_size": 5.1}, "PBEsol against r²SCAN+rVV10": {"on_each_member's_sign": {"agree": 3, "disagree": 0}, "on_each_pair's_order": {"agree": 3, "disagree": 0}, "mean_difference": -1.63, "mean_absolute_difference_as_percent_of_the_mean_size": 4.9, "mean_absolute_difference_in_changes_between_members_as_percent_of_their_mean_size": 15.1}, "LDA against r²SCAN+rVV10": {"on_each_member's_sign": {"agree": 3, "disagree": 0}, "on_each_pair's_order": {"agree": 2, "disagree": 0, "too_close_to_tell": 1}, "mean_difference": 3.7, "mean_absolute_difference_as_percent_of_the_mean_size": 17.2, "mean_absolute_difference_in_changes_between_members_as_percent_of_their_mean_size": 60.9}, "HSE06 against r²SCAN+rVV10": {"on_each_member's_sign": {"agree": 3, "disagree": 0}, "on_each_pair's_order": {"agree": 3, "disagree": 0}, "mean_difference": -4.93, "mean_absolute_difference_as_percent_of_the_mean_size": 13.1, "mean_absolute_difference_in_changes_between_members_as_percent_of_their_mean_size": 6.4}}}, {"quantity": "the barrier to uniform reversal across the cation planes, in meV per formula unit", "methods_and_checks": ["DFT, from structures that the learned potential PET-MAD proposed. Each semilocal functional has its own relaxations, and any other method is a single point on those of r²SCAN+rVV10. A barrier is its top over the starting state, so it leaves out the larger climb from any lower structure on the way. Barriers have no measured values. The nearest checks against measurements follow, for r²SCAN+rVV10. The steepest slope of a uniform reversal's energy against its polarisation, on the route where it's least, against the coercive fields along c of (111) HfO2 films with Ce, Y or Zr: 7.7 times as large on 5 values (mark 50%). This missed our marks. Films switch by nuclei and moving walls."], "members": [{"member": "Hf0.5Zr0.5O2", "r²SCAN+rVV10": 139.1, "r²SCAN": 151.9, "PBEsol": 140.9, "LDA": 137.8, "HSE06": 170.2}, {"member": "HfO2", "r²SCAN+rVV10": 153.3, "r²SCAN": 166.0, "PBEsol": 153.5, "LDA": 150.2, "HSE06": 182.6}, {"member": "ZrO2", "r²SCAN+rVV10": 122.6, "r²SCAN": 137.6, "PBEsol": 126.1, "LDA": 123.4, "HSE06": 154.8}], "agreement": {"margin": 2.0, "all methods": {"on_each_member's_sign": {"agree": 3, "disagree": 0}, "on_each_pair's_order": {"agree": 3, "disagree": 0}}, "r²SCAN against r²SCAN+rVV10": {"on_each_member's_sign": {"agree": 3, "disagree": 0}, "on_each_pair's_order": {"agree": 3, "disagree": 0}, "mean_difference": 13.5, "mean_absolute_difference_as_percent_of_the_mean_size": 9.8, "mean_absolute_difference_in_changes_between_members_as_percent_of_their_mean_size": 7.5}, "PBEsol against r²SCAN+rVV10": {"on_each_member's_sign": {"agree": 3, "disagree": 0}, "on_each_pair's_order": {"agree": 3, "disagree": 0}, "mean_difference": 1.83, "mean_absolute_difference_as_percent_of_the_mean_size": 1.3, "mean_absolute_difference_in_changes_between_members_as_percent_of_their_mean_size": 10.7}, "LDA against r²SCAN+rVV10": {"on_each_member's_sign": {"agree": 3, "disagree": 0}, "on_each_pair's_order": {"agree": 3, "disagree": 0}, "mean_difference": -1.2, "mean_absolute_difference_as_percent_of_the_mean_size": 1.3, "mean_absolute_difference_in_changes_between_members_as_percent_of_their_mean_size": 12.7}, "HSE06 against r²SCAN+rVV10": {"on_each_member's_sign": {"agree": 3, "disagree": 0}, "on_each_pair's_order": {"agree": 3, "disagree": 0}, "mean_difference": 30.9, "mean_absolute_difference_as_percent_of_the_mean_size": 22.3, "mean_absolute_difference_in_changes_between_members_as_percent_of_their_mean_size": 9.4}}}, {"quantity": "the barrier on the lowest free path found, in meV per formula unit", "methods_and_checks": ["DFT, from structures that the learned potential PET-MAD proposed. Each semilocal functional has its own relaxations, and any other method is a single point on those of r²SCAN+rVV10. A barrier is its top over the starting state, so it leaves out the larger climb from any lower structure on the way. On a free path the rows of atoms needn't reverse in step, so its barrier depends on the cell's size. The main method is r²SCAN+rVV10. The other methods have only the saddle that is highest in the main one. Barriers have no measured values. The nearest checks against measurements follow, for r²SCAN+rVV10. The steepest slope of a uniform reversal's energy against its polarisation, on the route where it's least, against the coercive fields along c of (111) HfO2 films with Ce, Y or Zr: 7.7 times as large on 5 values (mark 50%). This missed our marks. Films switch by nuclei and moving walls."], "members": [{"member": "Hf0.5Zr0.5O2", "note": "Its own record lists a doubt. In r²SCAN no saddle was found near the free path's top, so it has no value there.", "r²SCAN+rVV10": 23.5, "PBEsol": 22.5, "LDA": 24.5, "HSE06": 16.8}, {"member": "HfO2", "r²SCAN+rVV10": 39.6, "r²SCAN": 37.5, "PBEsol": 36.8, "LDA": 36.4, "HSE06": 31.7}, {"member": "ZrO2", "note": "Its own record lists a doubt. On the free path HSE06 has only a point at the r²SCAN+rVV10 top, and is much lower there. Its own top may lie elsewhere on that path and be higher.", "r²SCAN+rVV10": 14.1, "r²SCAN": 11.4, "PBEsol": 14.6, "LDA": 15.6, "HSE06": 8.7}], "agreement": {"margin": 2.0, "all methods": {"on_each_member's_sign": {"agree": 3, "disagree": 0}, "on_each_pair's_order": {"agree": 3, "disagree": 0}}, "PBEsol against r²SCAN+rVV10": {"on_each_member's_sign": {"agree": 3, "disagree": 0}, "on_each_pair's_order": {"agree": 3, "disagree": 0}, "mean_difference": -1.1, "mean_absolute_difference_as_percent_of_the_mean_size": 5.6, "mean_absolute_difference_in_changes_between_members_as_percent_of_their_mean_size": 12.9}, "LDA against r²SCAN+rVV10": {"on_each_member's_sign": {"agree": 3, "disagree": 0}, "on_each_pair's_order": {"agree": 3, "disagree": 0}, "mean_difference": -0.233, "mean_absolute_difference_as_percent_of_the_mean_size": 7.4, "mean_absolute_difference_in_changes_between_members_as_percent_of_their_mean_size": 18.4}, "HSE06 against r²SCAN+rVV10": {"on_each_member's_sign": {"agree": 3, "disagree": 0}, "on_each_pair's_order": {"agree": 3, "disagree": 0}, "mean_difference": -6.67, "mean_absolute_difference_as_percent_of_the_mean_size": 25.9, "mean_absolute_difference_in_changes_between_members_as_percent_of_their_mean_size": 9.8}, "r²SCAN against r²SCAN+rVV10": {"on_each_member's_sign": {"agree": 2, "disagree": 0}, "on_each_pair's_order": {"agree": 1, "disagree": 0}, "mean_difference": -2.4, "mean_absolute_difference_as_percent_of_the_mean_size": 8.9, "mean_absolute_difference_in_changes_between_members_as_percent_of_their_mean_size": 2.4}}}, {"quantity": "the polarisation that reverses by the tetragonal structure, in μC/cm²", "methods_and_checks": ["DFT, from structures that the learned potential PET-MAD proposed. Each semilocal functional has its own relaxations, and any other method is a single point on those of r²SCAN+rVV10. The nearest checks against measurements follow, for r²SCAN+rVV10. The polarisation by the tetragonal route, against spontaneous ones inferred from Y-doped HfO2 films: 12% off on 3 values (mark 20%). This met our marks. That polarisation, against √3 times the remanent one of (111) HfO2 films with Ce, Y or Zr: 2.1 times as large on 5 values (mark 20%); the changes are 46% off; 2 of 2 go the right way. This missed our marks. A remanent value counts only the part of a film that is polar and switches."], "members": [{"member": "Hf0.5Zr0.5O2", "r²SCAN+rVV10": 51.0, "r²SCAN": 48.1, "PBEsol": 51.3, "LDA": 53.7}, {"member": "HfO2", "r²SCAN+rVV10": 51.6, "r²SCAN": 49.1, "PBEsol": 51.6, "LDA": 54.3}, {"member": "ZrO2", "r²SCAN+rVV10": 50.7, "r²SCAN": 44.7, "PBEsol": 51.3, "LDA": 53.5}], "agreement": {"margin": 0.3, "all methods": {"on_each_member's_sign": {"agree": 3, "disagree": 0}, "on_each_pair's_order": {"agree": 0, "disagree": 0, "too_close_to_tell": 3}}, "r²SCAN against r²SCAN+rVV10": {"on_each_member's_sign": {"agree": 3, "disagree": 0}, "on_each_pair's_order": {"agree": 2, "disagree": 0, "too_close_to_tell": 1}, "mean_difference": -3.8, "mean_absolute_difference_as_percent_of_the_mean_size": 7.4, "mean_absolute_difference_in_changes_between_members_as_percent_of_their_mean_size": 388.9}, "PBEsol against r²SCAN+rVV10": {"on_each_member's_sign": {"agree": 3, "disagree": 0}, "on_each_pair's_order": {"agree": 0, "disagree": 0, "too_close_to_tell": 3}, "mean_difference": 0.3, "mean_absolute_difference_as_percent_of_the_mean_size": 0.6, "mean_absolute_difference_in_changes_between_members_as_percent_of_their_mean_size": 66.7}, "LDA against r²SCAN+rVV10": {"on_each_member's_sign": {"agree": 3, "disagree": 0}, "on_each_pair's_order": {"agree": 2, "disagree": 0, "too_close_to_tell": 1}, "mean_difference": 2.73, "mean_absolute_difference_as_percent_of_the_mean_size": 5.3, "mean_absolute_difference_in_changes_between_members_as_percent_of_their_mean_size": 11.1}}}, {"quantity": "the polarisation that reverses across the cation planes, in μC/cm²", "methods_and_checks": ["DFT, from structures that the learned potential PET-MAD proposed. Each semilocal functional has its own relaxations, and any other method is a single point on those of r²SCAN+rVV10. The nearest checks against measurements follow, for r²SCAN+rVV10. The polarisation by the tetragonal route, against spontaneous ones inferred from Y-doped HfO2 films: 12% off on 3 values (mark 20%). This met our marks. That polarisation, against √3 times the remanent one of (111) HfO2 films with Ce, Y or Zr: 2.1 times as large on 5 values (mark 20%); the changes are 46% off; 2 of 2 go the right way. This missed our marks. A remanent value counts only the part of a film that is polar and switches."], "members": [{"member": "Hf0.5Zr0.5O2", "r²SCAN+rVV10": 67.6, "r²SCAN": 69.5, "PBEsol": 67.8, "LDA": 67.4}, {"member": "HfO2", "r²SCAN+rVV10": 68.1, "r²SCAN": 69.8, "PBEsol": 68.3, "LDA": 67.8}, {"member": "ZrO2", "r²SCAN+rVV10": 67.1, "r²SCAN": 70.3, "PBEsol": 67.2, "LDA": 66.9}], "agreement": {"margin": 0.3, "all methods": {"on_each_member's_sign": {"agree": 3, "disagree": 0}, "on_each_pair's_order": {"agree": 0, "disagree": 2, "too_close_to_tell": 1}}, "r²SCAN against r²SCAN+rVV10": {"on_each_member's_sign": {"agree": 3, "disagree": 0}, "on_each_pair's_order": {"agree": 0, "disagree": 2, "too_close_to_tell": 1}, "mean_difference": 2.27, "mean_absolute_difference_as_percent_of_the_mean_size": 3.4, "mean_absolute_difference_in_changes_between_members_as_percent_of_their_mean_size": 150.0}, "PBEsol against r²SCAN+rVV10": {"on_each_member's_sign": {"agree": 3, "disagree": 0}, "on_each_pair's_order": {"agree": 3, "disagree": 0}, "mean_difference": 0.167, "mean_absolute_difference_as_percent_of_the_mean_size": 0.2, "mean_absolute_difference_in_changes_between_members_as_percent_of_their_mean_size": 10.0}, "LDA against r²SCAN+rVV10": {"on_each_member's_sign": {"agree": 3, "disagree": 0}, "on_each_pair's_order": {"agree": 3, "disagree": 0}, "mean_difference": -0.233, "mean_absolute_difference_as_percent_of_the_mean_size": 0.3, "mean_absolute_difference_in_changes_between_members_as_percent_of_their_mean_size": 10.0}}}]}